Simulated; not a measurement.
{"property": "capture of carriers at a defect's level", "host": "monoclinic ZrO₂", "formula": "ZrO2", "space_group": "P2_1/c", "defect": "Ni on a site of Zr", "symbol": "Ni_Zr", "level": "(-1/-2)", "series": ["Capture at the levels of Ni_Zr in monoclinic ZrO₂", "Capture at the (-1/-2) level of Ni_Zr in monoclinic ZrO₂, alone and with a neighbouring defect", "Capture at the (-1/-2) level of defects on a site of Zr in monoclinic ZrO₂", "Capture at the (-1/-2) level of Ni on a cation's site, in several hosts"], "method": "Every value is calculated by DFT, and not measured, in our plane-wave PAW DFT code. Each is under its method's name: the screened hybrid HSE06; DD-r²SCAN, which is r²SCAN with a share of 1/ε∞ = 0.206 of unscreened exact exchange; the middle-range hybrid HISS; or plain r²SCAN, whose gap is too narrow. The cell has 144 sites, on r²SCAN's lattice, with one mean-value k-point and smooth cutoffs centred on 510 eV (HSE06 and HISS) and 540 eV (DD-r²SCAN and r²SCAN). Each charge's start came from a search of many sites, shapes and spins in r²SCAN and HSE06. HSE06 relaxed those starts. To find two states that a downhill path joins, one charge's structure is then given the other charge and relaxed. Each method relaxed both states at those spins, and followed each along the line through the minima, with closed shells kept unpolarised. Lower electronic states were searched for at both minima's structures, and not at the other points. The points take a looser SCF tolerance than the default, which moved a test's energy by under 0.2 meV. Where the carrier leaves its orbital on the defect, the difference of the two curves is extended as a straight line. Levels have Kumagai and Oba's correction (Phys. Rev. B 89, 195205), and count from that method's own band edges. The ions beyond the cell are added, as a second vibration that a point charge displaces, to the relaxation energies, Huang–Rhys factors, light, barriers and cross-sections. Cross-sections follow Alkauskas, Yan and Van de Walle (Phys. Rev. B 90, 075202), on each method's anharmonic curves. All take HSE06's electron–phonon coupling with the bands within 26 meV of the edge, uncorrected for the cell's charge, and a point charge's Sommerfeld factor at HSE06's harmonic mean mass. That analysis is by our own code. There is no spin–orbit coupling, dispersion term, vibrational entropy or narrowing of the gap by vibrations.", "lab_check": {"result": "This kind missed most of the marks that were set before it was compared with measurements. Only its levels passed. The figures are HSE06's, mostly for Si, Ge and GaN, and no gate oxide or silicon nitride was checked.", "levels": "Passed in HSE06 and DD-r²SCAN, and missed in the other two. 55 of 57 were found, and missed by 0.13 eV on average (10% of the gap), and by up to 0.67. DD-r²SCAN's missed by 0.13, HISS's by 0.18 and r²SCAN's by 0.28. Differences within a host missed by 0.14 eV, which is 90% of their mean size, though those over 0.2 eV had the right sign in 93% of pairs. The only three in oxides (Ga₂O₃ and ZnO) were all about 0.4 eV too shallow (34 to 71% of their depth). HSE06's gaps of GaN and AlN are 8% too narrow, and the other hybrids' 5 to 16% too wide. Oxides' gaps may be further off.", "relaxation_energies": "Missed. 20 were too large by 0.17 eV on average (53% of the measured mean), as an offset and not a factor, and the other hybrids' were larger still. In GaN about 0.07 eV of that comes from how the measured ones are defined. Changes within a host were good to 28%, and those over 0.1 eV had the right sign in 96% of pairs. Ten phonon energies were 37% too low, largely as they leave out the ions beyond the cell.", "light": "Missed. All 16 energies were too low, by 0.45 eV on average (17%; DD-r²SCAN's missed by 12% and HISS's by 11%) and by up to 1.3 in ZnO, though changes over 0.2 eV within a host all had the right sign. Ten widths in GaN were within 11% on average, but their order was unreliable.", "cross_sections": "Missed badly. 30 of 44 got a value. The 16 that release under three times their relaxation energy were off by a median factor of 10, and by up to 10⁵. The other 14 were off by a median factor of about 6,000, and by up to 10¹⁰ or more, nearly all too low, as were all 7 at attractive centres.", "barriers": "Missed. The cross-sections' own had a value for only 11, which missed by 0.02 eV on average, or as much as their size. Of the 16 classical barriers on the curves, 8 were under 0.1 eV, and the rest were 0.12 to 2.3 eV. So a high barrier or a small cross-section here doesn't show that the real capture is slow."}, "known_error": "A random sample, of 69 levels of 25 defects, was repeated in HSE06 in a cell about twice as large, at one k-point. In gaps over 2 eV the levels moved by 0.3% of the gap on average, the relaxation energies by 1.5% of their mean and the barriers by 5% of theirs. In narrower gaps those were 1.3%, 7% and 27%, the last mostly in a few cases. Cross-sections typically moved under twofold, but at worst by over 10⁵ (in Ge). By the later, fuller set of those repeats, about one in nine distances between the minima, and one in seven Huang–Rhys factors, moved by 10% or more. Searching 26 crossings in all coordinates changed their barriers by about 20% of their mean, and lowered 5 by over 0.1 eV. In a small cell, VASP's HSE06 repeated 172 sums of the two relaxation energies to 0.3% of their mean in the wider gaps, and to 0.5% in the narrower. In one more it ended in another electronic state, and was 55% higher. A barrier that rests on an extended curve is rough. Searching 47 defects again, with three times the random moves, found a state that was over 0.1 eV lower at 5 of their 154 stable charges (3%), all in oxides.", "definitions": "Q is the mass-weighted distance along the straight line from the higher charge's minimum (x = 0) to the lower's (x = 1). A charge's relaxation energy is its energy at the other's structure above its own minimum. Its phonon energy is from the cell's curvature along Q about that minimum, and its Huang–Rhys factor counts the phonons in its relaxation. A barrier on the curves is the least classical energy at which the two states meet, with the carrier at its band's edge. Tunnelling or a crossing off the line can make a real activation energy far lower, and a repulsive centre's field adds to it. Marcus's is (released − λ)²/4λ, for the mean relaxation energy λ, where the two are within twofold. A capture is inverted if it releases more than the final charge's relaxation energy. Light's energies are vertical ones, between the level and that band's edge. They're given where they lie in the gap and both charges keep the carrier on the defect, and don't show that it glows. A width is at half height, for a Gaussian. It takes one vibration along the line for all those in the cell, and so is narrower than they would give wherever soft and stiff ones both take part. A cross-section is for direct capture by many phonons alone, into one final structure, and is the coefficient over √(3kT/m), with the density-of-states mass. It leaves out capture through excited or hydrogen-like states, other vibrations, Auger capture and light, so a real one can be far larger. The carrier is taken to be in its band, though many oxides trap holes by themselves. A host's atom between the sites, with an empty site beside it, has sometimes just swung aside by about 1 Å, with its bonds whole. A small v is a vacancy.", "notes_with_values_in_HSE06_unless_they_name_another_method": ["In this host HSE06 traps a hole with no defect, about 0.18 eV from its band's edge. So a defect binds one only by as much as its level is deeper than that."], "band_gap_eV": {"HSE06": 5.29, "DD-r²SCAN": 6.01, "HISS": 6.14, "r²SCAN": 4.15}, "level_above_valence_band_eV": {"HSE06": 1.4, "DD-r²SCAN": 1.57, "HISS": 1.63, "r²SCAN": 1.18}, "distance_between_the_minima_u½Å": {"HSE06": 2.17, "DD-r²SCAN": 2.11, "HISS": 2.24, "r²SCAN": 1.97}, "longest_move_of_an_atom_Å": {"HSE06": 0.24, "DD-r²SCAN": 0.22, "HISS": 0.25, "r²SCAN": 0.23}, "part_of_each_relaxation_energy_from_ions_beyond_the_cell_eV": 0.27, "states": [{"charge": -1, "net_spin_μB": 1, "structure_in_HSE06": "One Ni lies 0.35 Å from a 7-fold site of Zr, with 6 O at 1.85 to 2.18 Å.", "relaxation_energy_eV": {"HSE06": 1.05, "DD-r²SCAN": 1.0, "HISS": 1.14, "r²SCAN": 0.92}, "phonon_energy_meV": {"HSE06": 43, "DD-r²SCAN": 42, "HISS": 46, "r²SCAN": 42}, "Huang_Rhys_factor": {"HSE06": 21.0, "DD-r²SCAN": 20.0, "HISS": 22.0, "r²SCAN": 18.0}}, {"charge": -2, "net_spin_μB": 2, "structure_in_HSE06": "One Ni lies on a 7-fold site of Zr, with 6 O at 1.98 to 2.31 Å.", "relaxation_energy_eV": {"HSE06": 1.27, "DD-r²SCAN": 1.24, "HISS": 1.43, "r²SCAN": 1.07}, "phonon_energy_meV": {"HSE06": 40, "DD-r²SCAN": 41, "HISS": 41, "r²SCAN": 40}, "Huang_Rhys_factor": {"HSE06": 28.0, "DD-r²SCAN": 27.0, "HISS": 31.0, "r²SCAN": 23.0}}], "electron_capture": {"reaction": "Ni_Zr(-1) + e⁻ → Ni_Zr(-2)", "centre": "repulsive", "energy_released_eV": {"HSE06": 3.89, "DD-r²SCAN": 4.44, "HISS": 4.51, "r²SCAN": 2.97}, "Marcus's_barrier_eV": {"HSE06": 1.6, "DD-r²SCAN": 2.47, "HISS": 2.02, "r²SCAN": 0.98}, "emitted_light_eV": {"HSE06": 2.62, "DD-r²SCAN": 3.2, "HISS": 3.08, "r²SCAN": 1.9}, "its_width_at_0_K_eV": {"HSE06": 0.63, "DD-r²SCAN": 0.63, "HISS": 0.67, "r²SCAN": 0.58}, "absorbed_light_that_frees_the_carrier_eV": {"HSE06": 4.95, "DD-r²SCAN": 5.44, "HISS": 5.65, "r²SCAN": 3.89}, "doubts_on_the_cross_section": "In HSE06 the capture releases over three times its relaxation energy, where one vibration gives far too little, and other routes usually take over.", "direct_multiphonon_cross_section_at_300_K_cm²": {"HSE06": "under 1e-24", "DD-r²SCAN": "under 1e-24", "HISS": "under 1e-24", "r²SCAN": 1.3e-24}, "in_HSE06": {"coupling_eV_per_u½Å": 0.0089, "coupling_taken_at": "Ni_Zr(-2)", "Sommerfeld_factor_at_300_K": 0.012}}, "hole_capture": {"reaction": "Ni_Zr(-2) + h⁺ → Ni_Zr(-1)", "centre": "attractive", "energy_released_eV": {"HSE06": 1.4, "DD-r²SCAN": 1.57, "HISS": 1.63, "r²SCAN": 1.18}, "barrier_rests_on_an_extended_curve_in": "HSE06, DD-r²SCAN and r²SCAN", "barrier_on_the_curves_eV": {"HSE06": 0.04, "HISS": 0.08, "r²SCAN": 0.03}, "Marcus's_barrier_eV": {"HSE06": 0.01, "DD-r²SCAN": 0.04, "HISS": 0.02, "r²SCAN": 0.01}, "emitted_light_eV": {"HSE06": 0.34, "DD-r²SCAN": 0.57, "HISS": 0.48, "r²SCAN": 0.27}, "absorbed_light_that_frees_the_carrier_eV": {"HSE06": 2.67, "DD-r²SCAN": 2.81, "HISS": 3.06, "r²SCAN": 2.26}, "doubts_on_the_cross_section": "With the coupling at Ni_Zr(-2) instead, HSE06 gives 1e-17 cm². A value over 1.3e-14 cm² passes what s-wave scattering allows at 300 K, so it only shows that the capture is very fast.", "direct_multiphonon_cross_section_at_300_K_cm²": {"HSE06": 3e-14, "DD-r²SCAN": 6.3e-15, "HISS": 1.3e-14, "r²SCAN": 3.5e-14}, "its_range_among_the_hybrids_in_decades": 0.7, "in_HSE06": {"coupling_eV_per_u½Å": 0.011, "coupling_taken_at": "Ni_Zr(-1)", "Sommerfeld_factor_at_300_K": 26.0, "coefficient_at_300_K_cm³_per_s": 1.9e-07, "cross_section_cm²": {"150 K": 5.1e-14, "450 K": 2.3e-14}, "its_activation_energy_near_300_K_eV": -0.02}}, "agreement_between_methods": {"the_level_lies": {"in the gap's lower half": "HSE06, DD-r²SCAN, HISS and r²SCAN"}, "the_lower_barrier_on_the_curves_is": {"the hole's": "HSE06, DD-r²SCAN, HISS and r²SCAN"}, "the_electron's_capture_is": {"inverted": "HSE06, DD-r²SCAN, HISS and r²SCAN"}, "the_hole's_capture_is": {"inverted": "HSE06, DD-r²SCAN, HISS and r²SCAN"}, "range_of_λ_among_the_hybrids_as_percent_of_its_mean": 14}, "atoms_in_HSE06": {"orbital_that_takes_the_carrier": "By Löwdin's projections at x = 0.5 and one k-point, which can make like atoms differ, it has 33% on Ni1 (mostly d), 21% on O1 (mostly p), 16% on O2 (mostly p), 12% on O3 (mostly p) and 7% on O5 (mostly p), and 2% on the half of the atoms that is furthest from the defect.", "bonds_and_near_distances_that_change_most_Å_from_-1_to_-2": ["O3–Ni1 2.005 → 2.266", "O1–Ni1 1.852 → 2.040", "O5–Zr2 2.392 → 2.222", "O5–Ni1 2.182 → 2.314", "O2–Ni1 1.865 → 1.980", "Zr1–O3 2.301 → 2.190"], "columns": "atom | place at x = 0, in Å from the defect's middle | move to x = 1, in Å | moments at x = 0 and 1, in μB | Bader charges likewise", "nearest_atoms": ["Ni1 | 0.00 0.00 0.00 | -0.02 -0.03 0.10 | 1.01 1.74 | 1.53 1.38", "O1 | -0.67 -0.75 -1.56 | -0.02 -0.06 -0.10 | -0.06 0.05 | -1.17 -1.30", "O2 | -1.58 0.98 -0.03 | -0.10 0.04 0.00 | -0.04 0.04 | -1.21 -1.30", "O3 | 1.54 -1.14 -0.59 | 0.17 -0.12 -0.12 | -0.04 0.03 | -1.29 -1.38", "O5 | 0.78 1.23 1.63 | 0.02 0.13 0.14 | -0.01 0.02 | -1.32 -1.36", "O6 | -1.04 -1.61 1.04 | -0.01 0.00 0.00 | 0.06 0.03 | -1.29 -1.30", "Zr1 | 2.75 0.33 -1.88 | -0.02 -0.03 0.02 | 0.00 0.00 | 2.73 2.73", "Zr2 | -0.33 2.90 2.93 | 0.02 -0.01 0.00 | 0.00 0.00 | 2.72 2.73"]}, "curves_in_HSE06": {"columns": "x | Q in u½Å | the cell's energy in eV above its own minimum, of Ni_Zr(-1) | of Ni_Zr(-2). Brackets mark a point that the curve leaves out, as one charge's electrons are changing their state there or before it, and a dash one that wasn't obtained.", "points": ["-1.33 | -2.88 | 2.636 | 6.730", "-1.02 | -2.21 | 1.431 | 4.815", "-0.71 | -1.53 | 0.630 | 3.254", "-0.38 | -0.83 | 0.172 | 2.036", "0.00 | 0.00 | 0.000 | 1.004", "0.25 | 0.54 | 0.061 | 0.546", "0.50 | 1.08 | 0.228 | 0.235", "0.75 | 1.63 | 0.476 | 0.057", "1.00 | 2.17 | 0.785 | 0.000", "1.39 | 3.01 | (1.232) | 0.130", "1.84 | 3.99 | – | 0.587", "2.31 | 5.02 | – | 1.393", "2.81 | 6.10 | – | 2.600"]}, "host_crystal": {"primitive_cell_Å": ["5.1534 0.0000 -0.0098", "0.0000 5.2249 0.0000", "-0.8617 0.0000 5.2606"], "supercell_matrix": [[-1, -2, -1], [1, -2, 1], [-2, 1, 1]], "nearest_image_Å": 12.5, "means_over_directions_in_r²SCAN": {"optical_permittivity": 4.86, "static_permittivity": 20.1, "mean_longitudinal_optical_phonon_meV": 87}, "masses_of_one_band_and_valley_in_HSE06": {"electron": {"density_of_states": 3.1, "harmonic_mean": 1.4}, "hole": {"density_of_states": 3.3, "harmonic_mean": 2.6}}}, "run_times": ["HSE06 relaxation and search for lower electronic states in our DFT code, 3 runs (144 atoms): 32 to 45 s each on one H100.", "HSE06 in our DFT code: both charges' relaxations, the points of both curves, and the searches for lower electronic states (144 atoms): 282 s on one H100.", "HSE06 relaxation of the perfect supercell, and band edges in the primitive cell, in our DFT code (144 atoms): 16 s on one H200.", "HSE06 electron–phonon couplings with the band edges in our DFT code (144 atoms): 201 s on one H100.", "DD-r²SCAN in our DFT code: both charges' relaxations, the points of both curves, and the searches for lower electronic states (144 atoms): 334 s on one H100.", "DD-r²SCAN relaxation of the perfect supercell, and band edges in the primitive cell, in our DFT code (144 atoms): 24 s on one H200.", "HISS in our DFT code: both charges' relaxations, the points of both curves, and the searches for lower electronic states (144 atoms): 388 s on one H100.", "HISS relaxation of the perfect supercell, and band edges in the primitive cell, in our DFT code (144 atoms): 33 s on one H200.", "r²SCAN in our DFT code: both charges' relaxations, the points of both curves, and the searches for lower electronic states (144 atoms): 1,293 s on 32 vCPUs (AMD EPYC 9755).", "r²SCAN relaxation of the perfect supercell, and band edges in the primitive cell, in our DFT code (144 atoms): 12 s on 32 vCPUs (AMD EPYC)."]}